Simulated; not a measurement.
{"formula": "N2H9InP2O8", "space_group": "Fdd2", "property": "phonon spectrum", "method": {"name": "harmonic phonons by finite displacements in r²SCAN", "program": "Our DFT code for the forces and phonopy 4.13 for the interpolation, with our own scripts for the force constants and sums", "known_error": "In our tests of r²SCAN, 11 of 136 crystals with a measured structure had an imaginary mode, and in 7 crystals whose lowest mode was at 20i to 73i cm⁻¹, VASP's lay within 9 cm⁻¹ of it."}, "notes": ["The force constants are from frozen waves at 5 distinct wavevectors, on a superlattice that is at least 13 Å across.", "The LO–TO splitting is from Born charges and ε∞ found by perturbation theory in our DFT code with r²SCAN.", "The optical frequencies at Γ are without the shift of the longitudinal modes.", "The zone's boundary is listed only where a wave doubles the cell.", "The dispersion's lines are in the reciprocal axes of the conventional cell, and run from Γ up to the wave that doubles the primitive cell. A point with * is interpolated, which is least sure for the lowest branches, and can make a real mode imaginary. At ζ = 0 the longitudinal modes have their shift for that direction. Only the lowest and the highest modes are listed, and … stands for the rest.", "A negative frequency is an imaginary one.", "Wavevectors q are in the reciprocal axes of the conventional cell.", "The remaining notes are on the crystal's structure and ground state.", "The gap in r²SCAN is typically 20 to 30% too narrow, by our tests."], "caution": "Some of these results are doubtful; see the notes after them.", "values": {"has_imaginary_modes": true, "most_imaginary_frequency_cm-1": -486, "most_imaginary_at": "Γ", "highest_frequency_cm-1": 3374, "optical_frequencies_at_gamma_cm-1": [-486, -407, 63, 76, 86, 90, 106, 109, 118, 127, 129, 135, 136, 137, 142, 151, 154, 156, 167, 175, 178, 182, 187, 193, 198, 212, 214, 220, 228, 241, 246, 258, 259, 263, 302, 305, 316, 344, 344, 346, 349, 356, 370, 374, 375, 379, 386, 388, 406, 427, 429, 453, 456, 469, 473, 508, 509, 516, 518, 520, 529, 533, 547, 549, 551, 562, 565, 577, 579, 641, 664, 666, 671, 943, 949, 969, 974, 1026, 1027, 1029, 1033, 1039, 1061, 1077, 1079, 1090, 1140, 1171, 1192, 1346, 1356, 1385, 1389, 1432, 1436, 1437, 1449, 1460, 1464, 1509, 1510, 1529, 1530, 1539, 1540, 1720, 1720, 1734, 1735, 1739, 1744, 1783, 1783, 3027, 3028, 3031, 3036, 3211, 3211, 3214, 3219, 3289, 3289, 3294, 3310, 3339, 3339, 3340, 3343], "highest_longitudinal_frequency_at_gamma_cm-1": 3374, "frequencies_at_zone_boundary_cm-1": {"q = (0, 0, 1)": [-420, -420, 70, 70, 97, 97, 108, 108, 110, 110, 130, 130, 132, 132, 143, 143, 143, 143, 165, 165, 165, 165, 183, 183, 187, 187, 202, 202, 219, 219, 219, 219, 244, 244, 263, 263, 283, 283, 314, 314, 320, 320, 342, 342, 366, 366, 375, 375, 393, 393, 394, 394, 442, 442, 454, 454, 456, 456, 509, 509, 512, 512, 529, 529, 538, 538, 558, 558, 567, 567, 580, 580, 661, 661, 677, 677, 949, 949, 979, 979, 997, 997, 1034, 1034, 1061, 1061, 1088, 1088, 1156, 1156, 1163, 1163, 1354, 1354, 1384, 1384, 1443, 1443, 1444, 1444, 1484, 1484, 1490, 1490, 1537, 1537, 1541, 1541, 1724, 1724, 1729, 1729, 1759, 1759, 1762, 1762, 3028, 3028, 3035, 3035, 3212, 3212, 3224, 3224, 3291, 3291, 3295, 3295, 3345, 3345, 3349, 3349], "q = (1, 0, 0)": [-412, -412, 71, 71, 91, 91, 104, 104, 117, 117, 129, 129, 132, 132, 142, 142, 146, 146, 168, 168, 171, 171, 179, 179, 188, 188, 199, 199, 203, 203, 244, 244, 250, 250, 261, 261, 270, 270, 305, 305, 326, 326, 344, 344, 365, 365, 370, 370, 393, 393, 398, 398, 442, 442, 452, 452, 457, 457, 509, 509, 513, 513, 526, 526, 540, 540, 560, 560, 566, 566, 579, 579, 661, 661, 676, 676, 948, 948, 980, 980, 996, 996, 1044, 1044, 1053, 1053, 1091, 1091, 1153, 1153, 1165, 1165, 1353, 1353, 1386, 1386, 1432, 1432, 1457, 1457, 1485, 1485, 1488, 1488, 1534, 1534, 1544, 1544, 1719, 1719, 1733, 1733, 1759, 1759, 1762, 1762, 3027, 3027, 3035, 3035, 3213, 3213, 3222, 3222, 3292, 3292, 3295, 3295, 3346, 3346, 3348, 3348], "q = (1/2, 1/2, 1/2)": [-410, -362, 61, 72, 88, 90, 97, 101, 105, 109, 111, 114, 123, 126, 130, 131, 137, 142, 148, 155, 165, 177, 183, 184, 188, 194, 198, 200, 209, 213, 222, 236, 241, 246, 262, 267, 275, 307, 315, 319, 339, 344, 349, 357, 368, 369, 374, 384, 385, 391, 395, 398, 432, 436, 454, 458, 462, 471, 507, 510, 515, 516, 524, 531, 538, 550, 556, 559, 562, 567, 571, 573, 650, 669, 672, 679, 947, 955, 971, 976, 1008, 1025, 1031, 1036, 1046, 1061, 1084, 1093, 1135, 1149, 1168, 1186, 1350, 1355, 1384, 1388, 1432, 1437, 1440, 1457, 1463, 1487, 1488, 1511, 1529, 1535, 1537, 1552, 1718, 1725, 1728, 1735, 1741, 1761, 1762, 1782, 3028, 3030, 3033, 3039, 3212, 3214, 3221, 3222, 3287, 3293, 3294, 3307, 3335, 3342, 3342, 3365], "q = (0, 1, 0)": [-372, -372, 52, 52, 65, 65, 87, 87, 97, 97, 103, 103, 122, 122, 132, 132, 137, 137, 144, 144, 169, 169, 179, 179, 181, 181, 200, 200, 205, 205, 226, 226, 250, 250, 267, 267, 291, 291, 315, 315, 342, 342, 356, 356, 364, 364, 378, 378, 382, 382, 397, 397, 431, 431, 452, 452, 472, 472, 509, 509, 516, 516, 525, 525, 541, 541, 554, 554, 564, 564, 576, 576, 666, 666, 671, 671, 946, 946, 972, 972, 1028, 1028, 1036, 1036, 1050, 1050, 1080, 1080, 1146, 1146, 1208, 1208, 1352, 1352, 1394, 1394, 1432, 1432, 1454, 1454, 1462, 1462, 1510, 1510, 1528, 1528, 1540, 1540, 1718, 1718, 1737, 1737, 1741, 1741, 1783, 1783, 3028, 3028, 3048, 3048, 3211, 3211, 3217, 3217, 3289, 3289, 3309, 3309, 3338, 3338, 3342, 3342]}, "dispersion_cm-1": {"(ζ, 0, 0)": {"ζ = 0": [-486, -196, 0, 0, 0, 63, 76, 86, 90, 106, 109, 118, 127, 129, 135, 136, 142, "…", 3310, 3339, 3339, 3343, 3374], "ζ = 1/2*": [-427, -303, 66, 69, 73, 86, 103, 104, 106, 109, 114, 119, 123, 123, 133, "…", 3308, 3335, 3337, 3350, 3367], "ζ = 1": [-412, -412, 71, 71, 91, 91, 104, 104, 117, 117, 129, 129, 132, 132, 142, 142, 146, 146, 168, 168, 171, 171, 179, 179, 188, 188, 199, 199, 203, 203, "…", 3222, 3222, 3292, 3292, 3295, 3295, 3346, 3346, 3348, 3348]}, "(0, ζ, 0)": {"ζ = 0": [-407, -339, 0, 0, 0, 63, 77, 87, 90, 108, 112, 118, 127, 129, 135, 136, 137, "…", 3307, 3310, 3339, 3339, 3340, 3343], "ζ = 1/2*": [-397, -349, 27, 35, 54, 62, 81, 84, 90, 104, 111, 113, 117, 129, 132, "…", 3310, 3338, 3339, 3341, 3343], "ζ = 1": [-372, -372, 52, 52, 65, 65, 87, 87, 97, 97, 103, 103, 122, 122, 132, 132, 137, 137, 144, 144, 169, 169, 179, 179, 181, 181, 200, 200, 205, 205, "…", 3217, 3217, 3289, 3289, 3309, 3309, 3338, 3338, 3342, 3342]}, "(0, 0, ζ)": {"ζ = 0": [-486, -407, 0, 0, 0, 63, 76, 86, 90, 106, 109, 118, 127, 131, 135, 136, 137, "…", 3310, 3339, 3339, 3340, 3353], "ζ = 1/2*": [-462, -413, 41, 58, 83, 94, 100, 105, 108, 114, 116, 120, 125, 130, 131, "…", 3304, 3342, 3342, 3343, 3352], "ζ = 1": [-420, -420, 70, 70, 97, 97, 108, 108, 110, 110, 130, 130, 132, 132, 143, 143, 143, 143, 165, 165, 165, 165, 183, 183, 187, 187, 202, 202, 219, 219, "…", 3224, 3224, 3291, 3291, 3295, 3295, 3345, 3345, 3349, 3349]}}, "density_of_states": {"bin_width_cm-1": 200, "percent_of_modes": [19, 18, 16, 3, 3, 9, 3, 9, 6, 0, 0, 0, 0, 0, 0, 3, 9], "percent_imaginary": 1.5}, "mean_frequency_cm-1": null, "zero_point_energy_meV_per_atom": null, "vibrational_entropy_J_per_K_mol_atoms": null, "isochoric_heat_capacity_J_per_K_mol_atoms": null}, "structure": {"cell": {"a": 9.055, "b": 17.661, "c": 9.842}, "sites": [["N", "16b", 0.0759, 0.101, 0], ["H", "8a", 0, 0, 0.7196], ["H", "16b", 0.0232, 0.3742, 0.5242], ["H", "16b", 0.0739, 0.0763, 0.905], ["H", "16b", 0.1606, 0.1395, -0.0059], ["H", "16b", 0.1474, 0.3107, 0.3232], ["In", "8a", 0, 0, 0.3567], ["P", "16b", 0.0339, 0.2988, 0.8758], ["O", "16b", 0.019, 0.1218, 0.3393], ["O", "16b", 0.0775, 0.2521, 0.751], ["O", "16b", 0.0807, 0.0537, 0.7248], ["O", "16b", 0.0905, 0.247, 0.4444]], "relaxed_in": "r²SCAN", "starting_structure": "a measured one from the Crystallography Open Database"}, "ground_state": {"method": "r²SCAN", "program": "our DFT code", "energy_above_hull_meV_per_atom": 0, "magnetic_order": "none"}, "notes_on_the_results": {"notes": ["There are imaginary modes at 5 of the 5 wavevectors that were calculated. The lowest calculated mode is 486i cm⁻¹ at Γ. It has 60% of its kinetic energy on H, 23% on P and 10% on O. H moves furthest. So the crystal would distort at 0 K, unless zero-point motion prevents it. Heat can make such a structure stable, which harmonic phonons can't show.", "The sums over the modes don't count as values, since they need every mode to be real. With every imaginary mode, which is 1.5% of all, taken as a real one of the same size, the sums over the zone give a mean frequency of 989 cm⁻¹, a zero-point energy of 183.9 meV per atom, and at 298 K an entropy of 12.2 and a heat capacity of 12.1 J/(K·mol of atoms). The lowest gap in the spectrum runs from 581 to 641 cm⁻¹."]}, "run_times": {"this_property": ["Our DFT code, r²SCAN single point, 301 runs: from 10 s (44 atoms, 4×4×4 k-mesh) to 81 s (88 atoms, 32 k-points) on 16 vCPUs, summing to 3.0 h.", "Our DFT code, r²SCAN DFPT permittivity and Born charges with their ground state (44 atoms, 32 k-points, further k-points of its own for the field's response): 26 s on 16 vCPUs (Intel Xeon).", "phonopy, phonon spectrum and thermal properties from given force constants (44 atoms): 22 s on 4 vCPUs (AMD EPYC).", "phonopy, phonon density of states from given force constants (44 atoms): 9 s on 4 vCPUs (AMD EPYC).", "phonopy, phonon dispersion from given force constants (44 atoms): 3 s on 4 vCPUs (AMD EPYC).", "Together these used 48 vCPU-hours."]}}